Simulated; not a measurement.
{"material": "Zr(0001) on Si₂N₂O(010) (sinoite structure)", "family": "metal films on ceramics with which they would react", "design": {"metal": "Zr(0001)", "substrate": "Si2N2O(010)"}, "interface": "Zr(0001) on Si₂N₂O(010) (sinoite structure)", "metal_structure": "hcp", "model": "A clean film on a clean face, at 0 K. It is strained to a common cell with at least six of its atoms to a layer, and never to a smaller one or a multiple of that, even where the two lattices match, so it usually meets the face at many different sites. The work of adhesion is the work to part them, or twice the metal's surface energy if that is less. The contact angle follows from it by the Young–Dupré equation.", "method": "r²SCAN+rVV10 with PAW at 450 eV, in the DFT code. The learned potential PET-MAD searched for the face's reconstruction and the film's placing, and DFT relaxed the lowest that it found, with the ceramic's lower half held and the film's outer layers rigid. There is no dipole correction. Each material's crystal and surface energy, and an insulator's band edges, were calculated once beforehand, and aren't among this design's timed runs.", "check_against_measurements": {"summary": "This method failed its check. On 45 pairs that would react, changes in the work of adhesion were 1.3 J/m² from those of liquid drops, mostly read at second hand, where 0.45 was allowed and predicting none gives 0.94. Under half of the large changes had the right sign. The drops' works were divided by 0.78, for temperature. A real drop lies on the products of its reaction, while this film lies on the unreacted crystal. The angle was not scored, and the height and any barrier are unchecked.", "properties": {}}, "known_limit": "The work to part is the strained film's, while the metal's surface energy is the unstrained one. The contact angle, the cap on the work of adhesion and any interface energy therefore mix the two, and may be biased where the strain changes the film's area by over 5%, as it does in this cell. The size of that bias wasn't calculated.", "work_of_adhesion_J_per_m2": 3.21, "work_to_part_J_per_m2": 3.21, "work_to_part_before_sides_relax_J_per_m2": 5.1, "work_to_part_by_PET_MAD_J_per_m2": 2.81, "given_back_as_sides_relax_J_per_m2": {"film": 0.29, "ceramic": 1.59}, "contact_angle_degrees": 50, "metal_surface_energy_J_per_m2": 1.95, "ceramic_surface_energy_mean_of_both_faces_J_per_m2": 2.42, "first_layer_above_highest_ceramic_atom_angstrom": 1.58, "first_layer_to_nearest_ceramic_atom": {"Zr–N": {"least_angstrom": 2.24, "mean_angstrom": 2.53, "film_atoms": 9, "film_atoms_near_the_least": 8, "near_means_within_angstrom": 0.35}, "Zr–Si": {"least_angstrom": 2.72, "mean_angstrom": 2.8, "film_atoms": 9, "film_atoms_near_the_least": 9, "near_means_within_angstrom": 0.35}, "Zr–O": {"least_angstrom": 2.48, "mean_angstrom": 3.23, "film_atoms": 9, "film_atoms_near_the_least": 2, "near_means_within_angstrom": 0.35}}, "in_the_top_angstrom_of_a_cell_of_the_bare_face": "2 N, 2 O and 2 Si", "area_angstrom2": 85.9, "film_principal_strains": [0.0555, -0.0011], "angle_as_laid_between_film_shortest_in_plane_bond_and_face_shortest_repeat_degrees": 0.0, "k_mesh": [3, 3, 1], "electron_barrier_with_HSE06_edges_eV": 3.2, "ceramic_HSE06_gap_on_its_mesh_eV": 6.68, "barrier_range_over_the_middle_atoms_eV": 0.35, "barrier_definition": "The bulk's HSE06 conduction edge, lined up on the electrostatic potential at the slab's middle atoms, less the slab's r²SCAN+rVV10 Fermi level. The range is the span of those atoms' line-ups. That span is between single sites of a thin, relaxed slab, and isn't the mean's error. In 173 test designs the innermost atoms alone moved the mean by at most about 0.25 eV.", "bulk_HSE06_and_r2SCAN_edges_seconds_on_16_CPUs": 11, "crystals": ["Si₂N₂O is indexed in Cmc21, with a = 8.867 Å, b = 5.481 Å, c = 4.845 Å, as DFT relaxed it. It started from the Crystallography Open Database's entry 2000185, which PET-MAD relaxed first."], "structure_relaxed_by_PET_MAD": {"cell_angstrom": [[0.0, -9.69, 0.0], [8.867, -4.845, 0.0], [0.0, 0.0, 27.406]], "elements": ["N", "N", "N", "N", "Si", "Si", "Si", "Si", "O", "O", "O", "O", "Si", "Si", "Si", "Si", "N", "N", "N", "N", "N", "N", "N", "N", "Si", "Si", "Si", "Si", "O", "O", "O", "O", "Si", "Si", "Si", "Si", "N", "N", "N", "N", "N", "N", "N", "N", "Si", "Si", "Si", "Si", "O", "O", "O", "O", "Si", "Si", "Si", "Si", "N", "N", "N", "N", "Zr", "Zr", "Zr", "Zr", "Zr", "Zr", "Zr", "Zr", "Zr", "Zr", "Zr", "Zr", "Zr", "Zr", "Zr", "Zr", "Zr", "Zr", "Zr", "Zr", "Zr", "Zr", "Zr", "Zr", "Zr", "Zr", "Zr", "Zr", "Zr", "Zr", "Zr", "Zr", "Zr", "Zr", "Zr", "Zr"], "positions_angstrom": [[2.544, -5.568, 5.5], [2.544, -10.413, 5.5], [6.322, -5.568, 5.5], [6.322, -10.413, 5.5], [2.965, -7.06, 5.893], [2.965, -2.215, 5.893], [5.901, -7.06, 5.892], [5.901, -11.905, 5.892], [4.433, -7.669, 5.568], [4.433, -2.824, 5.568], [8.867, -4.967, 6.425], [8.867, -9.812, 6.425], [1.602, -9.708, 6.689], [1.602, -4.863, 6.689], [7.265, -9.708, 6.689], [7.265, -4.863, 6.689], [2.018, -8.028, 6.904], [2.018, -3.183, 6.904], [6.849, -8.028, 6.904], [6.849, -12.873, 6.904], [6.95, -5.59, 8.267], [6.95, -10.435, 8.267], [1.917, -5.59, 8.267], [1.917, -10.435, 8.267], [7.304, -7.266, 8.415], [7.304, -12.11, 8.415], [1.562, -7.265, 8.415], [1.562, -2.42, 8.415], [0.0, -2.687, 8.77], [0.0, -7.532, 8.77], [4.446, -5.106, 9.188], [4.417, -9.956, 9.195], [5.995, -9.683, 9.47], [6.025, -4.862, 9.512], [2.838, -9.708, 9.518], [2.869, -4.837, 9.474], [6.342, -8.007, 9.672], [6.363, -12.87, 9.643], [2.502, -8.026, 9.642], [2.52, -3.161, 9.681], [2.45, -5.578, 10.972], [2.471, -10.477, 11.049], [6.391, -5.633, 11.042], [6.426, -10.424, 10.964], [2.756, -7.254, 11.158], [2.901, -2.461, 11.224], [5.96, -7.308, 11.216], [6.111, -12.096, 11.158], [4.345, -7.505, 11.573], [4.518, -2.648, 11.58], [8.867, -5.33, 12.257], [8.881, -8.984, 11.43], [1.616, -9.702, 12.366], [1.403, -4.818, 12.124], [7.479, -9.649, 12.099], [7.248, -4.86, 12.352], [1.747, -7.949, 12.372], [2.148, -3.212, 12.654], [6.722, -8.058, 12.623], [7.117, -12.801, 12.371], [8.739, -14.759, 14.783], [5.927, -13.036, 14.261], [11.87, -16.202, 14.271], [8.844, -11.517, 13.706], [6.116, -9.614, 14.425], [11.77, -13.024, 14.26], [8.851, -17.518, 13.701], [5.889, -16.188, 14.3], [11.724, -19.33, 14.426], [10.116, -16.351, 16.779], [6.786, -14.567, 16.931], [12.926, -17.75, 16.778], [10.017, -12.818, 16.731], [7.097, -11.456, 16.66], [12.912, -14.55, 16.783], [9.688, -19.408, 16.565], [7.158, -17.628, 16.684], [12.883, -21.068, 16.795], [8.827, -14.57, 19.337], [5.872, -12.955, 19.337], [11.783, -16.185, 19.337], [8.827, -11.34, 19.337], [5.872, -9.725, 19.337], [11.783, -12.955, 19.337], [8.827, -17.8, 19.337], [5.872, -16.185, 19.337], [11.783, -19.415, 19.337], [9.812, -16.185, 21.906], [6.857, -14.57, 21.906], [12.768, -17.8, 21.906], [9.812, -12.955, 21.906], [6.857, -11.34, 21.906], [12.768, -14.57, 21.906], [9.812, -19.415, 21.906], [6.857, -17.8, 21.906], [12.768, -21.03, 21.906]]}, "structure_relaxed_by_DFT": {"cell_angstrom": [[0.0, -9.69, 0.0], [8.867, -4.845, 0.0], [0.0, 0.0, 27.406]], "elements": ["N", "N", "N", "N", "Si", "Si", "Si", "Si", "O", "O", "O", "O", "Si", "Si", "Si", "Si", "N", "N", "N", "N", "N", "N", "N", "N", "Si", "Si", "Si", "Si", "O", "O", "O", "O", "Si", "Si", "Si", "Si", "N", "N", "N", "N", "N", "N", "N", "N", "Si", "Si", "Si", "Si", "O", "O", "O", "O", "Si", "Si", "Si", "Si", "N", "N", "N", "N", "Zr", "Zr", "Zr", "Zr", "Zr", "Zr", "Zr", "Zr", "Zr", "Zr", "Zr", "Zr", "Zr", "Zr", "Zr", "Zr", "Zr", "Zr", "Zr", "Zr", "Zr", "Zr", "Zr", "Zr", "Zr", "Zr", "Zr", "Zr", "Zr", "Zr", "Zr", "Zr", "Zr", "Zr", "Zr", "Zr"], "positions_angstrom": [[2.544, -5.568, 5.5], [2.544, -10.413, 5.5], [6.322, -5.568, 5.5], [6.322, -10.413, 5.5], [2.965, -7.06, 5.893], [2.965, -2.215, 5.893], [5.901, -7.06, 5.892], [5.901, -11.905, 5.892], [4.433, -7.669, 5.568], [4.433, -2.824, 5.568], [8.867, -4.967, 6.425], [8.867, -9.812, 6.425], [1.602, -9.708, 6.689], [1.602, -4.863, 6.689], [7.265, -9.708, 6.689], [7.265, -4.863, 6.689], [2.018, -8.028, 6.904], [2.018, -3.183, 6.904], [6.849, -8.028, 6.904], [6.849, -12.873, 6.904], [6.95, -5.59, 8.267], [6.95, -10.435, 8.267], [1.917, -5.59, 8.267], [1.917, -10.435, 8.267], [7.304, -7.266, 8.415], [7.304, -12.11, 8.415], [1.562, -7.265, 8.415], [1.562, -2.42, 8.415], [0.0, -2.687, 8.77], [0.0, -7.532, 8.77], [4.446, -5.105, 9.145], [4.423, -9.963, 9.172], [5.996, -9.684, 9.476], [6.02, -4.865, 9.513], [2.846, -9.713, 9.518], [2.877, -4.836, 9.47], [6.34, -8.006, 9.669], [6.365, -12.872, 9.632], [2.508, -8.028, 9.624], [2.526, -3.16, 9.668], [2.46, -5.58, 10.959], [2.481, -10.476, 11.035], [6.367, -5.635, 11.028], [6.443, -10.432, 10.956], [2.757, -7.258, 11.141], [2.913, -2.453, 11.216], [5.947, -7.302, 11.222], [6.118, -12.102, 11.154], [4.337, -7.531, 11.556], [4.525, -2.647, 11.552], [8.861, -5.281, 12.131], [8.884, -8.974, 11.469], [1.608, -9.706, 12.368], [1.42, -4.835, 12.135], [7.466, -9.656, 12.117], [7.234, -4.878, 12.36], [1.749, -7.95, 12.337], [2.168, -3.218, 12.631], [6.715, -8.058, 12.612], [7.109, -12.817, 12.354], [8.757, -14.806, 14.751], [5.901, -12.94, 14.245], [11.855, -16.187, 14.256], [8.887, -11.577, 13.674], [6.03, -9.626, 14.422], [11.839, -12.972, 14.205], [8.875, -17.486, 13.65], [5.957, -16.149, 14.326], [11.907, -19.337, 14.37], [10.125, -16.363, 16.756], [6.782, -14.546, 16.866], [12.969, -17.716, 16.728], [9.98, -12.792, 16.608], [7.127, -11.42, 16.643], [12.84, -14.541, 16.715], [9.736, -19.424, 16.456], [7.192, -17.624, 16.64], [12.884, -21.106, 16.725], [8.828, -14.578, 19.262], [5.872, -12.963, 19.262], [11.784, -16.193, 19.262], [8.828, -11.348, 19.262], [5.872, -9.733, 19.262], [11.784, -12.963, 19.262], [8.828, -17.808, 19.262], [5.872, -16.193, 19.262], [11.784, -19.423, 19.262], [9.813, -16.193, 21.831], [6.858, -14.578, 21.831], [12.769, -17.808, 21.831], [9.813, -12.963, 21.831], [6.858, -11.348, 21.831], [12.769, -14.578, 21.831], [9.813, -19.423, 21.831], [6.858, -17.808, 21.831], [12.769, -21.038, 21.831]]}, "notes_on_the_results": {"warnings": ["The ceramic's top, from which the height is taken, is at its highest N, and 0.23 Å above the bare face's. Of the atoms in its outer 1 Å, 2 of 4 N have risen by 0.21 to 0.23 Å, 3 of 4 Si have risen by 0.10 to 0.34 Å and 2 of 4 O have sunk by 0.26 to 0.93 Å. The rest have kept their heights within 0.1 Å.", "By PET-MAD's energies of known phases, these two would react, by 0.87 eV an atom. This is their contact before any new phase has grown."]}, "run_times": ["search of a film's placings with PET-MAD (96 atoms): 160 s on 16 vCPUs (AMD EPYC).", "r²SCAN+rVV10 relaxation of a slab, 5 runs (36 to 96 atoms): 35 to 528 s each on 16 vCPUs (AMD EPYC, Intel Xeon).", "r²SCAN+rVV10 levels of a slab (96 atoms): 59 s on 16 vCPUs (Intel Xeon)."]}